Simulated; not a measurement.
{"formula": "CaBrCl", "space_group": "P2_1/m", "property": "one free layer's structure and bands, and the energy to peel it off the crystal", "method": {"name": "r²SCAN+rVV10, with HSE06 for the gap that is marked so", "program": "dft", "known_error": "In our tests its exfoliation energies lay within the wide scatter of measurements for three crystals and 35% under the one measurement for a fourth, the gaps of 11 monolayers were on average a fifth narrower than tunnelling spectra give on a substrate (which itself narrows them), and the ionisation energies of three dichalcogenides were within 0.15 eV of the usual values on a substrate, so that with the narrow gaps their affinities came out 0.4 to 0.6 eV too large, while wide-gap BN's ionisation energy was 1.5 eV too small. Those tests were all without HSE06."}, "notes": ["The layer's values leave out spin–orbit coupling.", "The shortest contact between the crystal's layers is Br–Br.", "The layer was relaxed with about 14 Å of vacuum between its images, keeping its symmetry, and wasn't tested for distortions or unstable vibrations. Its cell is converged to about 0.3% by its stress, with any steps made between relaxations in fixed cells.", "The space group and the ground state are the bulk crystal's, as are the sizes of the errors in the later notes, though their warnings about the method hold for the layer too.", "The remaining notes are on the crystal's structure and ground state.", "The gap of a halide in r²SCAN+rVV10 is typically 25 to 35% too narrow, by our tests."], "caution": "Some of these results are doubtful; see the notes after them.", "values": {"exfoliation_energy_meV_per_Å2": 9.4, "exfoliation_energy_meV_per_atom": 47, "exfoliation_energy_from_a_better_stacking_meV_per_Å2": 9.6, "layer_band_gap_eV": 5.77, "layer_gap_is_direct": null, "layer_least_direct_gap_eV": 5.79, "layer_least_direct_gap_at": "Γ", "layer_band_gap_hse06_eV": 6.65, "layer_ionisation_energy_eV": 8.09, "layer_electron_affinity_eV": 2.32, "layer_magnetic_order": "none", "layer_thickness_between_outermost_nuclei_Å": 3.18, "layer_strain_when_freed_percent": {"least": -0.6, "greatest": -0.3}, "layer_spacing_in_the_crystal_Å": 6.03, "shortest_contact_between_layers_Å": 3.83}, "structure": {"free_layer": {"layer_group_in_its_standard_setting": "p2_1/m11", "cell": {"a": 4.146, "b": 7.172, "gamma": 90.0}, "columns": ["element", "x", "y", "height_Å"], "atoms": [["Ca", 0.75, 0.255, -0.012], ["Ca", 0.25, 0.745, 0.012], ["Br", 0.75, 0.9171, -1.591], ["Br", 0.25, 0.0829, 1.591], ["Cl", 0.25, 0.4159, -1.381], ["Cl", 0.75, 0.5841, 1.381]], "relaxed_in": "r²SCAN+rVV10"}, "bulk_crystal": {"cell": {"a": 6.543, "b": 4.161, "c": 7.212, "beta": 112.73}, "sites": [["Ca", "2e", 0.0023, 0.25, 0.2569], ["Br", "2e", 0.258, 0.25, 0.0084], ["Cl", "2e", 0.7708, 0.25, 0.5041]], "relaxed_in": "r²SCAN+rVV10", "starting_structure": "a calculated one from the Alexandria database"}}, "ground_state": {"method": "r²SCAN+rVV10", "program": "dft", "energy_above_hull_meV_per_atom": 18, "magnetic_order": "none"}, "notes_on_the_results": {"notes": ["By an estimate from runs of rigid layers, the crystal would gain 0.3 meV/Å² by sliding its layers to another stacking.", "The layer's gap comes out indirect, with its valence top at Γ and its conduction bottom at S, but by under 0.1 eV, too little for the method to settle.", "In HSE06, by the DFT code, at the same positions and without spin–orbit coupling, the layer's gap is 6.65 eV, direct or nearly so. The crystal's gap in HSE06 is 5.97 eV."]}, "run_times": {"this_property": ["r²SCAN+rVV10 single point, 11 runs (6 atoms): from 8 s (120 k-points) to 20 s (24 k-points, cell with vacuum) on 4 vCPUs (Intel Xeon), summing to 2.4 min.", "r²SCAN+rVV10 relaxation in a fixed cell, 4 runs (6 atoms, 24 k-points, cell with vacuum, 4 steps): 20 to 29 s each on 4 vCPUs (Intel Xeon), summing to 1.8 min.", "r²SCAN+rVV10 single point with band energies, 2 runs (6 atoms, 24 k-points, cell with vacuum): 6 s (bands at 51 k-points) and 14 s (bands at 55 k-points) on 16 vCPUs.", "HSE06 single point with band energies, 2 runs (6 atoms): 11 s (45 k-points, bands at 3 k-points) and 17 s (15 k-points, bands at 7 k-points, cell with vacuum) on 16 vCPUs (Intel Xeon).", "Together these used 30 vCPU-minutes."]}}